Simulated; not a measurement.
{"material": "amorphous Ti₀.₈Hf₀.₂O₂ on monolayer WS₂", "family": "amorphous insulators on monolayer channels", "design": {"channel": "WS2", "host": "Ti", "guest": "Hf", "share": 0.2, "nitrogen": 0}, "what": "one periodic stack of amorphous Ti₀.₈Hf₀.₂O₂ and monolayer WS₂, with two interfaces", "formula": "Hf8Ti32W12H8O84S24", "method": "A stack is periodic, with one perfect trigonal prismatic sheet of 12 formula units between the two faces of a film of the insulator. The film was melted and quenched alone by the learned potential PET-MAD, with every mass set to 25 u, and four hydrogens on each face, which extra anions balance (two H₂O in an oxide). Restraints kept it within 21 Å, the anions apart, and each hydrogen on an anion near its face. That potential, with D3's dispersion, laid the sheet on the film and set the stack's height. Then r²SCAN+rVV10 relaxed its atoms for up to about eight steps at Γ, and r²SCAN at one other k-point lined up the sheet and the film's middle by the potentials at their atoms. The insulator's edges are medians over 6 cells of the glass alone, which PET-MAD quenched and r²SCAN relaxed. They are from PBE0 with 1/ε∞ of exact exchange, in one snapshot of PET-MAD's zero-point and 300 K vibrations. The sheet is cut from the 2H crystal, as r²SCAN+rVV10 relaxes that. Its edges are the free sheet's in HSE06, each moved as spin–orbit coupling moves r²SCAN's. The code is our DFT code, but for the crystal, the spin–orbit shifts and the glass's ε∞, which are VASP's.", "check_against_measurements": {"summary": "This method failed its check, against 20 barriers for holes by photoemission on MoS₂ and WS₂ of one or more layers. A change of insulator was 1.31 eV off (root mean square), where 0.5 was allowed and predicting no change gives 1.28. The values were 1.0 eV off, and the worst, one each of TiO₂ and ZnO, 2.5 eV. Three changes of channel on silica were 0.95 eV off, against 0.57. Six conduction edges by internal photoemission were from 0.4 eV too low to 1.4 eV too high. These figures are from before hydrogen was tethered to the anions in the melt. The channel's gap, which the barrier for electrons subtracts, is unchecked, as are the density, the permittivity and the bonds.", "properties": {}}, "caveats": ["The barriers rest on the dipoles of the film's faces, which the potential and the assumed amount of hydrogen set, and the standard errors leave that out. The potential feels no long-range field, and nothing keeps a film unpolarised. So a stack's barriers are for the film's middle, between faces whose own can differ by 2 eV. An insulator that is grown on a sheet may meet it quite differently, and its screening of the sheet's gap isn't included.", "A stack has a gap if r²SCAN gives it over 0.3 eV at its one k-point. The others are averaged in, and the mean is unsound if they are the majority.", "By our own rule, a cell is partly crystallised if its cations' strongest Bragg peak is over half a perfect crystal's. Glassy ones have 0.15 to 0.4 of it, and some lie between.", "The hybrid's gaps of these glasses can miss those of real films by about 2 eV either way. Silica's is 9.9 eV against a measured 8.9 (Afanas'ev and Stesmans, 2000).", "The quick quench leaves defects in some films, such as molecules of water, or silicon with under four anions."], "this_stack": {"electron_barrier_ev": 1.107, "hole_barrier_ev": 1.609, "r2scan_gap_at_one_k_point_ev": 2.51}, "mean_of_all_stacks": {"electron_barrier_ev": 0.194, "hole_barrier_ev": 2.522, "percent_with_a_gap": 100.0}, "partly_crystallised": false, "strongest_bragg_peak_of_the_cations": 0.195, "closest_pair_across_without_hydrogen": {"atoms": "S–O", "angstrom": 3.0}, "hydrogens_on_no_anion": 0, "quench_ps": 14.4, "structure_from_learned_potential": {"lattice_angstrom": [[10.97, 0.0, 0.0], [-5.485, 9.5, 0.0], [0.0, 0.0, 26.4]], "sites_fractional": [["W", 0.154, 0.6671, 0.0552], ["S", 0.8196, 0.3325, 0.9966], ["S", 0.8203, 0.3328, 0.1144], ["W", 0.3199, 0.9997, 0.0547], ["S", 0.987, 0.6678, 0.9969], ["S", 0.9873, 0.6665, 0.1144], ["W", 0.1537, 0.1663, 0.0548], ["S", 0.8207, 0.8327, 0.9959], ["S", 0.8194, 0.8336, 0.1143], ["W", 0.3208, 0.4996, 0.0548], ["S", 0.9868, 0.1665, 0.9957], ["S", 0.9865, 0.1661, 0.1138], ["W", 0.4856, 0.8317, 0.0544], ["S", 0.1532, 0.4999, 0.9961], ["S", 0.1536, 0.5, 0.1139], ["W", 0.4866, 0.3329, 0.0549], ["S", 0.1529, 0.9993, 0.9957], ["S", 0.1542, 0.0006, 0.1143], ["W", 0.6533, 0.6662, 0.055], ["S", 0.3202, 0.3329, 0.9955], ["S", 0.3201, 0.3332, 0.114], ["W", 0.8207, 0.9993, 0.0546], ["S", 0.4871, 0.6658, 0.9954], ["S", 0.4866, 0.6667, 0.1139], ["W", 0.6528, 0.1668, 0.0549], ["S", 0.3191, 0.8326, 0.9954], ["S", 0.3205, 0.8335, 0.1138], ["W", 0.8201, 0.4994, 0.0554], ["S", 0.4867, 0.1666, 0.9955], ["S", 0.4865, 0.1664, 0.114], ["W", 0.987, 0.834, 0.0555], ["S", 0.6545, 0.4996, 0.996], ["S", 0.6536, 0.4997, 0.1142], ["W", 0.9864, 0.3324, 0.0551], ["S", 0.6539, 0.9999, 0.9956], ["S", 0.6523, 0.9992, 0.1124], ["O", 0.8868, 0.8018, 0.3485], ["O", 0.3289, 0.9105, 0.659], ["O", 0.5049, 0.9033, 0.5804], ["O", 0.9439, 0.5611, 0.3869], ["Ti", 0.1106, 0.0938, 0.7503], ["Ti", 0.4927, 0.9614, 0.5192], ["O", 0.0486, 0.9271, 0.7776], ["O", 0.2545, 0.2645, 0.4765], ["Ti", 0.4165, 0.3728, 0.728], ["O", 0.7117, 0.7972, 0.2617], ["Ti", 0.7543, 0.3638, 0.3154], ["O", 0.6267, 0.1382, 0.6463], ["Hf", 0.1148, 0.8411, 0.6595], ["Ti", 0.9062, 0.0326, 0.5577], ["Ti", 0.4485, 0.4454, 0.4667], ["O", 0.8477, 0.1442, 0.4339], ["Ti", 0.9137, 0.4946, 0.8399], ["O", 0.5091, 0.3342, 0.6781], ["Ti", 0.4939, 0.9265, 0.6483], ["O", 0.6673, 0.3653, 0.3755], ["O", 0.7392, 0.0006, 0.3342], ["O", 0.249, 0.4414, 0.8296], ["Ti", 0.1177, 0.4127, 0.314], ["O", 0.6333, 0.0986, 0.8221], ["O", 0.6142, 0.6247, 0.3399], ["Ti", 0.7381, 0.8234, 0.3417], ["O", 0.4766, 0.3619, 0.5335], ["O", 0.4446, 0.7258, 0.6637], ["O", 0.316, 0.9365, 0.7896], ["O", 0.5649, 0.6195, 0.517], ["Ti", 0.1418, 0.1623, 0.6363], ["O", 0.7204, 0.9482, 0.655], ["O", 0.167, 0.532, 0.6379], ["Ti", 0.0426, 0.9009, 0.4112], ["O", 0.9945, 0.1474, 0.7043], ["O", 0.7942, 0.5343, 0.3015], ["O", 0.7996, 0.3874, 0.4651], ["Ti", 0.6611, 0.3191, 0.6633], ["O", 0.9918, 0.6322, 0.6319], ["O", 0.9084, 0.3421, 0.808], ["O", 0.7795, 0.0276, 0.218], ["Ti", 0.7942, 0.8265, 0.6572], ["O", 0.6866, 0.7532, 0.7293], ["O", 0.0299, 0.6373, 0.5127], ["Ti", 0.6855, 0.0024, 0.4118], ["O", 0.9477, 0.9423, 0.6153], ["O", 0.1802, 0.6503, 0.4254], ["O", 0.4139, 0.5098, 0.5991], ["O", 0.0464, 0.0629, 0.4017], ["O", 0.1514, 0.8581, 0.3691], ["O", 0.5702, 0.4874, 0.7649], ["O", 0.8763, 0.3682, 0.6549], ["O", 0.6745, 0.2149, 0.2702], ["O", 0.2258, 0.1556, 0.5773], ["Ti", 0.4902, 0.0076, 0.7721], ["Hf", 0.884, 0.5269, 0.5725], ["Ti", 0.3229, 0.5227, 0.6518], ["O", 0.8981, 0.6468, 0.8062], ["O", 0.8963, 0.3613, 0.5549], ["O", 0.134, 0.9371, 0.4739], ["Ti", 0.5135, 0.739, 0.7294], ["Ti", 0.975, 0.2585, 0.7583], ["Hf", 0.8047, 0.1437, 0.2797], ["O", 0.6432, 0.1394, 0.4945], ["Ti", 0.241, 0.5608, 0.7865], ["O", 0.4119, 0.6892, 0.3802], ["O", 0.541, 0.9251, 0.7235], ["O", 0.0264, 0.2495, 0.2648], ["Hf", 0.7656, 0.5875, 0.3784], ["Ti", 0.3686, 0.7035, 0.4482], ["O", 0.1175, 0.6097, 0.8173], ["O", 0.7207, 0.3891, 0.8303], ["O", 0.6866, 0.423, 0.6054], ["O", 0.4646, 0.2371, 0.4545], ["O", 0.5465, 0.1793, 0.7453], ["O", 0.681, 0.6755, 0.6227], ["O", 0.1356, 0.8563, 0.5828], ["O", 0.1434, 0.5928, 0.3105], ["O", 0.9494, 0.4978, 0.9064], ["O", 0.8186, 0.881, 0.515], ["O", 0.7803, 0.0909, 0.5652], ["Ti", 0.6186, 0.2425, 0.4353], ["O", 0.3951, 0.4115, 0.3971], ["Ti", 0.3323, 0.185, 0.5194], ["O", 0.368, 0.0318, 0.5277], ["O", 0.9041, 0.3302, 0.3203], ["O", 0.409, 0.7259, 0.7879], ["O", 0.9016, 0.7594, 0.6934], ["Hf", 0.7709, 0.6199, 0.748], ["Ti", 0.8472, 0.2317, 0.5074], ["O", 0.0334, 0.3876, 0.4698], ["Ti", 0.038, 0.5311, 0.6802], ["Ti", 0.7498, 0.7087, 0.4881], ["O", 0.1549, 0.0364, 0.6837], ["O", 0.3475, 0.5438, 0.4702], ["Ti", 0.7199, 0.2865, 0.7761], ["Hf", 0.0813, 0.2375, 0.4378], ["O", 0.0101, 0.2009, 0.6104], ["Ti", 0.1237, 0.6817, 0.3643], ["O", 0.0443, 0.178, 0.7988], ["O", 0.1089, 0.7034, 0.7181], ["O", 0.5434, 0.8803, 0.4619], ["O", 0.712, 0.8409, 0.4075], ["Hf", 0.8344, 0.1583, 0.6518], ["Ti", 0.4184, 0.5395, 0.3522], ["Hf", 0.1168, 0.8005, 0.8037], ["O", 0.6346, 0.546, 0.4397], ["O", 0.1249, 0.8366, 0.8758], ["O", 0.2945, 0.2221, 0.7641], ["Ti", 0.5814, 0.5331, 0.5747], ["O", 0.7962, 0.1909, 0.7314], ["O", 0.1275, 0.3656, 0.3767], ["O", 0.9906, 0.1649, 0.5091], ["O", 0.2642, 0.328, 0.6696], ["O", 0.3017, 0.4649, 0.2975], ["O", 0.8876, 0.7318, 0.4383], ["O", 0.0989, 0.444, 0.7354], ["O", 0.5898, 0.0931, 0.3942], ["Ti", 0.1801, 0.842, 0.5206], ["O", 0.7818, 0.6145, 0.5382], ["Ti", 0.9879, 0.5179, 0.4566], ["O", 0.3776, 0.5352, 0.7254], ["O", 0.7707, 0.439, 0.7252], ["O", 0.3162, 0.7904, 0.5036], ["H", 0.7368, 0.0253, 0.1856], ["H", 0.7397, 0.8765, 0.2371], ["H", 0.0781, 0.2215, 0.2432], ["H", 0.7268, 0.7242, 0.2484], ["H", 0.0366, 0.507, 0.9185], ["H", 0.0903, 0.7867, 0.9071], ["H", 0.1903, 0.3388, 0.8273], ["H", 0.6189, 0.1185, 0.8564]]}, "structure_after_r2scan": {"lattice_angstrom": [[10.97, 0.0, 0.0], [-5.485, 9.5, 0.0], [0.0, 0.0, 26.4]], "sites_fractional": [["W", 0.1245, 0.6773, 0.0589], ["S", 0.79, 0.3427, 0.9995], ["S", 0.7911, 0.3432, 0.1184], ["W", 0.2912, 0.01, 0.0587], ["S", 0.9577, 0.6777, 0.9997], ["S", 0.9577, 0.6768, 0.1184], ["W", 0.1248, 0.177, 0.0585], ["S", 0.7916, 0.8434, 0.9992], ["S", 0.7909, 0.8433, 0.118], ["W", 0.292, 0.51, 0.0589], ["S", 0.958, 0.177, 0.999], ["S", 0.9583, 0.1771, 0.1178], ["W", 0.4568, 0.8422, 0.0584], ["S", 0.1255, 0.5103, 0.9999], ["S", 0.1244, 0.5099, 0.1182], ["W", 0.4578, 0.3433, 0.0587], ["S", 0.1245, 0.01, 0.9992], ["S", 0.1249, 0.0106, 0.1182], ["W", 0.6246, 0.6767, 0.0586], ["S", 0.2915, 0.3435, 0.9992], ["S", 0.2912, 0.3432, 0.1182], ["W", 0.7917, 0.0102, 0.0584], ["S", 0.4578, 0.6762, 0.9991], ["S", 0.4582, 0.6768, 0.1182], ["W", 0.6242, 0.1774, 0.0588], ["S", 0.2906, 0.8432, 0.9991], ["S", 0.2912, 0.8434, 0.1182], ["W", 0.7912, 0.5099, 0.0588], ["S", 0.4576, 0.1767, 0.9992], ["S", 0.4575, 0.1768, 0.1182], ["W", 0.958, 0.8438, 0.0589], ["S", 0.6248, 0.5099, 0.9992], ["S", 0.6245, 0.5102, 0.1182], ["W", 0.9572, 0.343, 0.0586], ["S", 0.6242, 0.0101, 0.9992], ["S", 0.6232, 0.0096, 0.1171], ["O", 0.8913, 0.7983, 0.347], ["O", 0.3371, 0.9067, 0.6578], ["O", 0.5165, 0.9026, 0.5793], ["O", 0.9542, 0.5586, 0.3848], ["Ti", 0.1183, 0.0908, 0.749], ["Ti", 0.5018, 0.9584, 0.5182], ["O", 0.0562, 0.9222, 0.775], ["O", 0.264, 0.2608, 0.4759], ["Ti", 0.4258, 0.368, 0.726], ["O", 0.71, 0.7888, 0.2614], ["Ti", 0.7588, 0.3577, 0.313], ["O", 0.6365, 0.137, 0.6457], ["Hf", 0.1243, 0.8379, 0.6589], ["Ti", 0.9171, 0.0338, 0.5562], ["Ti", 0.4577, 0.4438, 0.4651], ["O", 0.8578, 0.142, 0.4333], ["Ti", 0.9177, 0.4919, 0.84], ["O", 0.5187, 0.327, 0.6765], ["Ti", 0.5045, 0.9257, 0.6477], ["O", 0.676, 0.3606, 0.374], ["O", 0.7494, 0.9971, 0.335], ["O", 0.2572, 0.4371, 0.8285], ["Ti", 0.1263, 0.4105, 0.312], ["O", 0.6479, 0.0923, 0.8213], ["O", 0.6201, 0.6172, 0.3398], ["Ti", 0.7415, 0.817, 0.3413], ["O", 0.4881, 0.3626, 0.5319], ["O", 0.4536, 0.7247, 0.6623], ["O", 0.3265, 0.9309, 0.7933], ["O", 0.5754, 0.6212, 0.515], ["Ti", 0.1509, 0.1603, 0.6347], ["O", 0.7268, 0.9466, 0.6549], ["O", 0.1775, 0.53, 0.6378], ["Ti", 0.049, 0.8974, 0.4091], ["O", 0.0031, 0.1458, 0.7037], ["O", 0.7996, 0.5294, 0.2999], ["O", 0.8089, 0.3839, 0.4623], ["Ti", 0.6744, 0.3203, 0.6606], ["O", 0.0015, 0.6285, 0.6319], ["O", 0.9182, 0.3417, 0.8078], ["O", 0.779, 0.0201, 0.2179], ["Ti", 0.8031, 0.826, 0.6564], ["O", 0.6956, 0.7506, 0.7283], ["O", 0.0411, 0.6363, 0.5102], ["Ti", 0.6961, 0.9984, 0.4116], ["O", 0.9545, 0.9437, 0.6142], ["O", 0.1902, 0.6495, 0.4234], ["O", 0.4269, 0.5082, 0.5981], ["O", 0.0554, 0.0619, 0.4009], ["O", 0.1563, 0.8549, 0.3665], ["O", 0.5801, 0.4825, 0.7625], ["O", 0.8875, 0.3643, 0.6542], ["O", 0.6808, 0.2056, 0.2691], ["O", 0.2342, 0.1524, 0.5757], ["Ti", 0.4995, 0.0031, 0.7734], ["Hf", 0.8983, 0.5342, 0.5699], ["Ti", 0.3347, 0.5214, 0.6505], ["O", 0.9054, 0.642, 0.8045], ["O", 0.9021, 0.3634, 0.553], ["O", 0.1408, 0.9309, 0.4717], ["Ti", 0.5217, 0.7357, 0.7281], ["Ti", 0.9827, 0.2554, 0.7589], ["Hf", 0.8136, 0.1386, 0.2796], ["O", 0.6526, 0.1366, 0.4935], ["Ti", 0.2447, 0.5581, 0.7871], ["O", 0.423, 0.6875, 0.3791], ["O", 0.5478, 0.9225, 0.7228], ["O", 0.0338, 0.244, 0.2641], ["Hf", 0.7731, 0.5819, 0.3767], ["Ti", 0.3779, 0.7011, 0.4468], ["O", 0.1241, 0.607, 0.8185], ["O", 0.7258, 0.384, 0.8295], ["O", 0.7013, 0.4281, 0.6036], ["O", 0.474, 0.2325, 0.4539], ["O", 0.5518, 0.174, 0.7474], ["O", 0.6914, 0.6768, 0.6208], ["O", 0.1371, 0.8494, 0.5815], ["O", 0.154, 0.5916, 0.3082], ["O", 0.9475, 0.506, 0.9076], ["O", 0.8349, 0.884, 0.512], ["O", 0.7896, 0.0891, 0.5632], ["Ti", 0.6281, 0.2384, 0.4338], ["O", 0.3983, 0.4036, 0.3962], ["Ti", 0.3442, 0.1843, 0.5183], ["O", 0.3753, 0.0279, 0.5273], ["O", 0.911, 0.3284, 0.3184], ["O", 0.4146, 0.72, 0.786], ["O", 0.9095, 0.7559, 0.6913], ["Hf", 0.7802, 0.6172, 0.7462], ["Ti", 0.857, 0.2323, 0.5062], ["O", 0.0429, 0.3867, 0.4681], ["Ti", 0.0473, 0.5281, 0.6796], ["Ti", 0.7581, 0.7113, 0.4849], ["O", 0.1615, 0.0323, 0.6817], ["O", 0.3548, 0.5402, 0.4689], ["Ti", 0.7274, 0.2826, 0.7753], ["Hf", 0.0929, 0.2377, 0.4368], ["O", 0.0192, 0.2007, 0.6097], ["Ti", 0.1331, 0.6798, 0.3621], ["O", 0.0503, 0.171, 0.7982], ["O", 0.1168, 0.7003, 0.7184], ["O", 0.5525, 0.8757, 0.4615], ["O", 0.72, 0.8336, 0.4083], ["Hf", 0.8448, 0.1562, 0.6521], ["Ti", 0.4244, 0.5339, 0.3515], ["Hf", 0.1244, 0.7978, 0.8032], ["O", 0.6417, 0.5407, 0.438], ["O", 0.122, 0.8325, 0.875], ["O", 0.3027, 0.2176, 0.7624], ["Ti", 0.5951, 0.5347, 0.5723], ["O", 0.8044, 0.1875, 0.7311], ["O", 0.1348, 0.3665, 0.3753], ["O", 0.0033, 0.1686, 0.5083], ["O", 0.2737, 0.3245, 0.6683], ["O", 0.3101, 0.4606, 0.2964], ["O", 0.8953, 0.7261, 0.4361], ["O", 0.1093, 0.4415, 0.7355], ["O", 0.598, 0.0866, 0.3937], ["Ti", 0.1895, 0.8413, 0.5193], ["O", 0.7928, 0.6174, 0.5354], ["Ti", 0.9974, 0.5168, 0.4541], ["O", 0.3918, 0.5325, 0.7224], ["O", 0.7786, 0.4349, 0.7235], ["O", 0.3252, 0.7887, 0.5021], ["H", 0.724, 0.0159, 0.1887], ["H", 0.737, 0.8678, 0.2367], ["H", 0.0851, 0.2125, 0.2435], ["H", 0.725, 0.7157, 0.2479], ["H", 0.0382, 0.5242, 0.9199], ["H", 0.0645, 0.782, 0.9034], ["H", 0.1969, 0.3347, 0.829], ["H", 0.6391, 0.1095, 0.8565]]}, "definitions": "The barrier for holes is the channel's valence edge less the insulator's, and that for electrons is the insulator's conduction edge less the channel's. By our own rule, the glass's valence edge passes over one filled level for every 20 anions, which in oxides usually puts it 0.2 to 0.7 eV under the highest, and with nitrogen can put it further. Its conduction edge passes over up to as many empty levels that are spread over fewer than ten atoms.", "run_times": ["r²SCAN and HSE06 on the channel in our DFT code, 2 runs (3 to 12 atoms): 22 to 28 s each on 16 vCPUs (AMD EPYC, Intel Xeon).", "melt, quench and vibrations of the glass with PET-MAD, 6 runs (105 atoms): 1,801 to 2,863 s each on 4 vCPUs (AMD EPYC).", "r²SCAN relaxation of the glass in our DFT code, 6 runs (105 atoms): 238 to 705 s each on 16 vCPUs (AMD EPYC, Intel Xeon).", "levels of the glass in our DFT code, once with HSE06 and twice with dielectric-dependent PBE0, 6 runs (105 atoms): 349 to 1,155 s each on 16 vCPUs (AMD EPYC, Intel Xeon).", "melt and quench of the film with PET-MAD, 16 runs (132 atoms): 1,575 to 3,360 s each on 4 vCPUs (AMD EPYC).", "relaxation of the sheet on the film with PET-MAD and D3, 16 runs (168 atoms): 406 to 713 s each on 4 vCPUs (AMD EPYC).", "r²SCAN+rVV10 relaxation of the stack in our DFT code, 16 runs (168 atoms): 66 to 275 s each on 16 vCPUs (AMD EPYC, Intel Xeon)."]}